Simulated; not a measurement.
{"formula": "SrLaCuTe3", "space_group": "P2_1/m", "property": "relaxed structure and formation energy", "method": {"name": "r²SCAN+rVV10", "program": "dft"}, "notes": ["The values with spin–orbit coupling rest on a further run, with no atom moved. All the others leave it out.", "The hull is built from a list of measured and predicted phases of these elements, in the same method. Most of those were relaxed by a learned potential and then loosely by DFT, which in a few left the potential's cell as it was.", "In our tests the cohesive energies of 22 transition metals missed by 0.4 eV per atom on average, and a compound carries its elements' errors in proportion.", "A label such as Te1 counts that element's sites, in the structure's order.", "The formation energy is relative to fcc Sr (ferromagnetic in r²SCAN+rVV10, unlike the real metal; the moments lower that metal by about 8 meV per Sr atom), double hcp La, fcc Cu and trigonal Te.", "Our list of phases has no other structure of this formula, so none was compared.", "r²SCAN+rVV10 puts Cu's and Ag's filled d levels too high, so such a compound's gap is typically 0.6 to 1.1 eV too narrow, and can close."], "caution": "Some of these results are doubtful; see the notes after them.", "values": {"formation_energy_eV_per_atom": -1.439, "energy_above_hull_meV_per_atom": 62, "cohesive_energy_eV_per_atom": 4.41, "band_gap_eV": 0.62, "gap_is_direct": true, "least_direct_gap_eV": 0.62, "density_g_per_cm3": 5.67, "volume_Å3_per_atom": 32.82, "magnetic_order": "none", "formation_energy_with_spin_orbit_eV_per_atom": -1.432, "band_gap_with_spin_orbit_eV": 0.56, "least_direct_gap_with_spin_orbit_eV": 0.56, "dimensions_of_bonding": 3, "is_polar": false, "nearest_neighbours_Å": {"Cu–Te": 2.64, "La–Te": 3.13, "Sr–Te": 3.35}, "neighbours": {"Sr": "7 Te at 3.35 to 3.59 Å", "La": "6 Te at 3.13 to 3.28 Å [LaTe₆ octahedron, angles 87 to 96°]", "Cu": "4 Te (1 at 2.64 and 3 at 2.70 Å) and 2 Cu at 2.90 Å [CuTe₄ tetrahedron, angles 99 to 114°]", "Te1": "1 Cu at 2.70 Å, 2 La at 3.18 Å and 3 Sr (2 at 3.35 and 1 at 3.59 Å)", "Te2": "3 La (2 at 3.20 and 1 at 3.28 Å) and 2 Sr at 3.36 Å", "Te3": "3 Cu (1 at 2.64 and 2 at 2.70 Å), 1 La at 3.13 Å and 2 Sr at 3.37 Å"}, "shortest_distances_of_other_pairs_Å": {"Sr–Cu": 3.62, "La–Cu": 3.74}, "lowest_mixture_of_other_formulas": [{"formula": "LaTe2", "space_group": "P4bm", "share_of_atoms": 0.5, "formation_energy_eV_per_atom": -1.642, "structure_is_from": "the Materials Project"}, {"formula": "SrTe", "space_group": "Fm-3m", "share_of_atoms": 0.333, "formation_energy_eV_per_atom": -2.04, "structure_is_from": "the Materials Project"}, {"formula": "Cu", "share_of_atoms": 0.167}], "energy_above_that_mixture_meV_per_atom": 62}, "structure": {"cell": {"a": 9.39, "b": 4.413, "c": 9.71, "beta": 101.78}, "sites": [["Sr", "2e", 0.1766, 0.25, 0.2379], ["La", "2e", 0.6719, 0.25, 0.1707], ["Cu", "2e", 0.0771, 0.25, 0.5793], ["Te", "2e", 0.0932, 0.25, 0.8601], ["Te", "2e", 0.575, 0.25, 0.8269], ["Te", "2e", 0.7907, 0.25, 0.4958]], "relaxed_in": "r²SCAN+rVV10", "before_relaxation": {"source": "a calculated one from the Open Quantum Materials Database", "space_group": "P2_1/m", "cell": {"a": 8.872, "b": 4.445, "c": 10.412, "beta": 102.14}, "sites": [["Sr", "2e", 0.2189, 0.25, 0.2906], ["La", "2e", 0.6946, 0.25, 0.1572], ["Cu", "2e", 0.0721, 0.25, 0.588], ["Te", "2e", 0.0512, 0.25, 0.8418], ["Te", "2e", 0.5685, 0.25, 0.8365], ["Te", "2e", 0.7702, 0.25, 0.4681]]}}, "notes_on_the_results": {"notes": ["DFT reaches this structure both by itself and after a learned potential has taken the relaxation's first steps. No distortion of lower symmetry was looked for, except any that an order of spins or orbitals brings, so the crystal may be unstable against one.", "With a gap as narrow as this crystal's, r²SCAN+rVV10 can put the wrong valley lowest, as it does in Ge.", "The crystal's relaxation moved far from the starting structure.", "Through its 7 Te, Sr shares faces with 2 Sr, edges with 2 Sr, 4 La and 3 Cu, and corners with 6 La and 3 Cu. Through its 6 Te, La shares edges with 4 Sr, 4 La and 2 Cu, and corners with 6 Sr and 1 Cu. Through its 4 Te, Cu shares edges with 3 Sr, 2 La and 2 Cu, and corners with 3 Sr, 1 La and 2 Cu (Cu–Te–Cu 109°).", "No moments survive from a start with parallel spins.", "The band gap is direct, at Γ. The valence bands are as high at a point near k = (0.16, 0, −0.33), to within 0.01 eV. Here k is in the reciprocal axes of the conventional cell."], "on_the_method": {"known_error": "On compounds with a large volume per atom in our tests, it missed measured formation enthalpies by 0.06 eV per atom and volumes by 1.7% on average. Its competing phases and elements may have used any of our builds. Put on one zero, their energies agreed within 0.13 meV per atom in nine of ten, but about one magnetic run in fifty ended in another state."}}, "run_times": {"relaxation_and_ground_state": ["The learned potential PET-MAD, first guess at the structure, which DFT may not use (12 atoms): 9 s on 4 vCPUs (Intel Xeon).", "r²SCAN+rVV10 single point, 3 runs (12 atoms): from 9 s (36 k-points) to 15 s (30 k-points, spin-polarised) on 4 vCPUs (AMD EPYC), summing to 38 s.", "r²SCAN+rVV10 single point, 3 runs (12 atoms): from 5 s (100 k-points) to 12 s (128 k-points) on 16 vCPUs, summing to 27 s.", "r²SCAN+rVV10 relaxation, 3 runs (12 atoms): from 4 s (30 k-points, 2 steps) to 23 s (48 k-points, 7 steps) on 16 vCPUs, summing to 46 s.", "r²SCAN+rVV10 single point with band energies, 2 runs (12 atoms, 72 k-points): 6 s (bands at 35 k-points) and 26 s (bands at 125 k-points) on 16 vCPUs (AMD EPYC).", "r²SCAN+rVV10+SOC single point with band energies (12 atoms, 36 k-points, bands at 13 k-points): 11 s on 16 vCPUs (AMD EPYC).", "Together these used 34 vCPU-minutes."]}}